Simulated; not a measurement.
{"formula": "La3CuSiSe7", "space_group": "P6_3", "property": "point defect", "of": {"defect": "La on Cu's site"}, "method": {"name": "DD-RSH-CAM supercell at one k-point, with the atoms held where r²SCAN+rVV10 left them after a search in PBEsol, and corrected for its size", "program": "VASP 6.6.1, with our DFT code for the band gap and the permittivities, and pydefect 0.10.1 for the correction"}, "notes": ["Charges from +2 to 0 were calculated, in a supercell of 48 atoms whose images lie 10.7 Å apart. There, at one mean-value k-point, away from Γ, VASP relaxed eleven defect structures with PBEsol, and then, with r²SCAN+rVV10, the best at each charge that the defect held. A relaxation stops, often at its first step in the second functional, once it is predicted to gain under 4 meV more in the first or 8 meV in the second, and that gain is counted. One that runs out of steps may have up to 50 meV left. The size correction (after Kumagai and Oba) uses a static permittivity of 14.6 to 15.7 by axis.", "Only the nearest neighbours are listed, so longer bonds may be left out.", "The remaining notes are on the crystal's structure and ground state.", "r²SCAN+rVV10 puts Cu's and Ag's filled d levels too high, so such a compound's gap is typically 0.6 to 1.1 eV too narrow, and can close."], "caution": "Some of these results are doubtful; see the notes after them.", "values": {"host_band_gap_eV": 2.48, "stable_charges": null, "transition_levels": [{"charges": "+2/+1", "above_valence_band_eV": null, "below_conduction_band_eV": null}, {"charges": "+1/0", "above_valence_band_eV": null, "below_conduction_band_eV": null}]}, "structure": {"cell": {"a": 10.713, "c": 6.099}, "sites": [["La", "6c", 0.1281, 0.3565, 0], ["Cu", "2a", 0, 0, 0.4748], ["Si", "2b", "1/3", "2/3", 0.5874], ["Se", "2b", "1/3", "2/3", 0.2191], ["Se", "6c", 0.0899, 0.2516, 0.4855], ["Se", "6c", 0.1079, 0.5837, 0.7292]], "relaxed_in": "r²SCAN+rVV10", "starting_structure": "a calculated one from the Materials Project"}, "ground_state": {"method": "r²SCAN+rVV10", "program": "our DFT code", "energy_above_hull_meV_per_atom": 0, "magnetic_order": "none"}, "notes_on_the_results": {"notes": ["VASP then ran DD-RSH-CAM on four of the defect's structures and on the perfect cell, with the atoms held. Those are the states that were stable in r²SCAN or might become so, with any other spin that lay lowest in PBEsol but that neither of the two could hold, and the hybrid hasn't tested any other charge. The valence-band top is the perfect cell's highest level, moved by r²SCAN's step from its k-point to the true top, and the gap of 2.5 eV is DD-RSH-CAM's by our DFT code. DD-RSH-CAM's share of exact exchange falls from 100% at short range to 13% at long range, which is the inverse of the crystal's electronic permittivity, and is half way between at 0.4 Å. In our tests DD-RSH-CAM gives Cu₂O its measured gap, but makes those of CuCl, CuBr and CuI 0.5 to 0.8 eV too wide.", "The study in r²SCAN has these doubts. At a charge of +1 the electron settles on La, whose empty 4f levels r²SCAN puts too low, so that charge's energy and levels aren't settled. At a charge of 0 the electron settles on La, whose empty 4f levels r²SCAN puts too low, so that charge's energy and levels aren't settled. Whether a charge more negative than +1 is stable isn't known, since that turns on an energy that this method can't give. The hybrid ran only on its structures, so a level beside a charge of +1 and 0 isn't settled here either.", "As the Fermi level rises through the gap, the defect's charge seems to go from +2 to +1, then 0. (+2/+1) isn't settled: at a charge of +1, the study in r²SCAN, with self-interaction taken out, traps its electron, and the hybrid binds it less than that study does, and by under 0.6 eV if at all, on a structure from that study. (+1/0) isn't settled: at a charge of +1, the study in r²SCAN, with self-interaction taken out, traps its electron, and the hybrid binds it less than that study does, and by under 0.6 eV if at all, on a structure from that study. It isn't known whether the defect can turn negative.", "Counting from the valence-band top, the study from r²SCAN+rVV10's energies, in HSE06's gap of 2.3 eV, has (+2/+1) at 1.88 eV; (+1/0) unsettled at 2.23 eV. That puts (+2/+1) 0.39 eV below HSE06's conduction-band bottom. That study's energy at a charge of +1 isn't plain r²SCAN's, whose self-interaction tends to spread a carrier. The trapped electron's energy is taken from its orbital, as calculated in the same structure without that carrier. Not all of that study's levels are settled.", "At a charge of +2, it has 6 Se at 2.83 to 3.04 Å and 1 Cu at 2.85 Å, where Cu had 3 Se at 2.37 Å and 1 Cu at 3.05 Å, and lies 1.1 Å off the site, and one Cu atom has moved 0.9 Å away from the defect's site.", "With self-interaction taken out, the study in r²SCAN traps an electron 0.39 eV from the conduction-band bottom, at a charge of +1. Methods can differ by half an eV or more on such a carrier, even on one structure.", "Where La has a partly filled d or f shell, its levels are less sure, since its structures and spins come from semilocal functionals, and a hybrid too can misplace such a shell. Much of the conduction-band bottom lies on La, whose 4f levels r²SCAN+rVV10 misplaces, so the defect's levels are less sure than usual.", "These further numbers aren't settled. A state at a charge of +1 isn't counted, since a carrier is bound less than in r²SCAN with its self-interaction taken out. If it is counted, then by DD-RSH-CAM's own states, at +2, +1 and 0, (+2/+1) lies 0.29 eV below the conduction-band bottom, and (+1/0) lies 0.01 eV inside the conduction band."], "on_the_method": {"known_error": "This sort of defect wasn't checked systematically, but donors' levels deeper than 0.1 eV were 0.4 eV from measured ones on average, and anion vacancies' 0.2 eV."}}, "run_times": {"this_property": ["Our DFT code, r²SCAN DFPT permittivity and Born charges with their ground state (24 atoms, 45 k-points, further k-points of its own for the field's response): 1.7 min on 16 vCPUs (AMD EPYC).", "Our DFT code, RPA@r²SCAN dielectric matrix at one q-point with its ground state (24 atoms, 2 k-points, 2,529 empty bands, 100 eV screening cutoff): 1.8 min on 16 vCPUs (AMD EPYC).", "Our DFT code, DD-RSH-CAM single point (24 atoms, 36 k-points): 6.8 min on 32 vCPUs (Intel Xeon).", "Our DFT code, DD-RSH-CAM's screened stand-in single point with band energies (24 atoms, 36 k-points, bands at 3 k-points): 7.5 min on 32 vCPUs (AMD EPYC).", "Our DFT code, r²SCAN single point (24 atoms, 36 k-points): 43 s on 4 vCPUs (AMD EPYC).", "Our DFT code, r²SCAN single point (24 atoms, 96 k-points): 17 s on 16 vCPUs (AMD EPYC).", "Our DFT code, r²SCAN single point with band energies, 2 runs (24 atoms, 36 k-points): 35 s (bands at 37 k-points) and 36 s (bands at 27 k-points) on 16 vCPUs (AMD EPYC).", "Our DFT code, HSE06 single point with band energies (24 atoms, 36 k-points, bands at 3 k-points): 6.8 min on 32 vCPUs (AMD EPYC).", "Our DFT code, r²SCAN single point with band energies (24 atoms, 45 k-points, bands at 4 k-points): 44 s on 4 vCPUs (AMD EPYC).", "Our DFT code, r²SCAN DFPT Γ-point phonons, permittivity and Born charges with their ground state (24 atoms, 45 k-points, further k-points of its own for the field's response): 3.4 min on 16 vCPUs (AMD EPYC).", "pydefect, finite-size charge corrections, 13 runs: 2 to 5 s each on 4 vCPUs (AMD EPYC), summing to 35 s.", "Its runs, timed or not, include those on the perfect crystal, and the semilocal search for the defect's structures."]}}